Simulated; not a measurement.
{"formula": "MgCd3S4", "space_group": "P-43m", "property": "point defect", "of": {"defect": "Mg vacancy"}, "method": {"name": "r²SCAN+rVV10 supercell at one k-point, searched from several starting structures in PBEsol, corrected for its size, and set against HSE06's band edges", "program": "VASP 6.6.1, with our DFT code for the band edges and the permittivity, and pydefect 0.10.1 for the correction", "known_error": "This sort of defect wasn't checked systematically, but donors' levels deeper than 0.1 eV were 0.4 eV from measured ones on average, and anion vacancies' 0.6 eV, and localised holes were up to 0.8 eV too deep; formation energies were 0.5 eV off for Schottky and Frenkel pairs, nearly all in halides, and a like calculation of neutral oxygen vacancies was 0.8 eV off."}, "notes": ["Charges from +4 to −2 were calculated, in a supercell of 48 atoms whose images lie 10.0 Å apart. There, at one mean-value k-point, away from Γ, VASP relaxed 40 defect structures with PBEsol, and then, with r²SCAN+rVV10, the best at each charge that the defect held. A relaxation stops, often at its first step in the second functional, once it is predicted to gain under 4 meV more in the first or 8 meV in the second, and that gain is counted. One that runs out of steps may have up to 50 meV left. The size correction (after Kumagai and Oba) uses a static permittivity of 8.1.", "The remaining notes are on the crystal's structure and ground state.", "The gap in r²SCAN+rVV10 is typically 20 to 30% too narrow, by our tests."], "caution": "Some of these results are doubtful; see the notes after them.", "values": {"host_band_gap_eV": 2.7, "stable_charges": [4, 2, -1, -2], "further_charges_may_be_stable": true, "transition_levels": [{"charges": "+4/+2", "above_valence_band_eV": 0.06, "below_conduction_band_eV": 2.63}, {"charges": "+2/-1", "above_valence_band_eV": null, "below_conduction_band_eV": null}, {"charges": "-1/-2", "above_valence_band_eV": 1.49, "below_conduction_band_eV": 1.2, "kind": "hole localised at the defect"}], "formation_energy_with_fermi_level_at_valence_band_top_eV": {"+4": 0.87, "+3": 0.96, "+2": 0.99, "0": 2.72, "-1": 3.52, "-2": 5.01}, "formation_energy_with_fermi_level_in_mid_gap_eV": 2.17, "growth_for_these_energies": {"favours_the_defect": "most", "chemical_potentials_from_elements_at_0_K_eV": {"Mg": -3.38}, "in_equilibrium_with": ["the phases into which the crystal would decompose, in its place", "solid MgS from the Materials Project", "solid MgS₂ (structure by analogy)"]}, "opposite_growth": {"chemical_potentials_from_elements_at_0_K_eV": {"Mg": -1.83}, "in_equilibrium_with": ["the phases into which the crystal would decompose, in its place", "elemental Cd", "solid CdS from the Materials Project", "solid MgS from the Materials Project"], "adds_to_formation_energy_eV": 1.56}, "unpaired_electrons": {"+4": 0, "+2": 0, "-1": 1, "-2": 0}, "capture_of_a_carrier": {"charge_before": -1, "captures": "electron", "zero_phonon_line_eV": 1.2, "relaxation_energy_eV": 0.61, "mean_phonon_energy_meV": 18, "huang_rhys_factor": 33.5, "classical_barrier_to_nonradiative_capture_eV": 0.15, "emission_peak_if_radiative_eV": 0.6, "emission_width_at_300_K_eV": 0.43}}, "structure": {"cell": {"a": 5.798}, "sites": [["Mg", "1a", 0, 0, 0], ["Cd", "3c", 0, 0.5, 0.5], ["S", "4e", 0.2435, 0.2435, 0.2435]], "relaxed_in": "r²SCAN+rVV10", "starting_structure": "a calculated one from the Alexandria database"}, "ground_state": {"method": "r²SCAN+rVV10", "program": "our DFT code", "energy_above_hull_meV_per_atom": 17, "magnetic_order": "none"}, "notes_on_the_results": {"notes": ["Aligned by the mean electrostatic potential, HSE06's valence-band top lies 0.38 eV below r²SCAN+rVV10's, and its conduction-band bottom 0.22 eV above r²SCAN+rVV10's, whose gap is 2.09 eV with the supercell's settings. Unless it is said below, a deep level stays put while those edges move, so its depth changes by that edge's shift.", "The level (+4/+2) takes more than one electron at once, but there the charge +3 lies 0.03 eV higher, so near that a negative U isn't shown. The level (+2/−1) isn't settled, since if the localised hole comes out too deep, it comes out too near the valence band. The crossing (+2/−2) doesn't depend on that, and lies 1.00 eV above the valence-band top. At the level (−1/−2) the hole is localised on a single S (one with 3 Cd neighbours). Its energy is taken from the orbital that it empties, in the distorted cell with that orbital filled, since r²SCAN would spread it out, and moves with the valence-band top from r²SCAN to HSE06.", "At a charge of −2, its 4 nearest S (at first 2.45 Å away) move about 0.1 Å inwards. At a charge of +2, one S atom nearby moves 2.3 Å, into the empty site, and then has 2 S at 2.09 Å. At a charge of +4, one S atom nearby moves 2.1 Å, into the empty site, and then has 2 S at 1.98 to 2.12 Å, while one other S atom moves 2.1 Å towards the site, and 4 atoms have between them formed 3 S–S bonds of 1.98 to 2.12 Å. At a charge of −1 the defect has the localised hole. 75% of its orbital is on one S. The S's 3 bonds to Cd, of 2.48 Å, lengthen by 0.09 Å. The S moves 0.47 Å relative to those neighbours.", "At a charge of 0 it or the atoms near it can rearrange, but the best such structure that was found misses being stable by 0.05 eV where it comes nearest: one S atom nearby moves 1.0 Å towards the site, and then has 1 S at 2.10 Å, while one other S atom moves 0.9 Å towards the site.", "These energies put the crystal 17 meV per atom above its competing phases of other formulas, which is within the functional's error, so it is taken as level with them, which narrows the chemical potentials' range or fixes them.", "At a charge of −1 the defect can capture an electron from the conduction-band bottom, which frees 1.20 eV. The atoms then move, by 5.8 amu^½ Å in mass-weighted distance, and give 0.61 eV to phonons, so the emission peaks at 0.60 eV. Of that relaxation, 0.17 eV is the correction for the cell's size, mostly for the ions' polarisation beyond it. The motion and its forces are only those within the cell. By the forces that set off that motion, the phonons' mean energy is 18 meV, and so the Huang–Rhys factor is 33. That makes the band 0.25 eV wide at half its height in the cold, and 0.43 eV at 300 K. The two states' parabolas cross 0.15 eV up, which is the classical barrier to capture without light. Any error in HSE06's gap passes into these energies. Stiff modes rule the phonons' mean energy, so the Huang–Rhys factor is a lower bound. In our tests in GaN, this method's emission peaks were 0.15 to 0.9 eV too low.", "At a charge of 0 or above, the vacancy's holes can bond the anions around it in many ways. So further starting structures brought those anions together, or moved one towards the empty site. The most promising new structures, if any, were also relaxed in r²SCAN+rVV10, and count where it finds them clearly lower. A still lower one isn't ruled out. That near the valence-band top, and at so high a charge, (+4/+2) may not lie in the gap at all, given the error of the correction for the cell's size.", "These numbers aren't settled, and are only for information. Counted from the valence-band top, the runs put the level (+2/−1) at 0.84 eV.", "With the Fermi level less than 0.19 eV below the conduction-band bottom its energy is below zero, so it would form until it had pushed the Fermi level back.", "The size correction reaches 2.4 eV, so the energy at a charge of +4 is less sure. The level (+4/+2) lies inside r²SCAN's own valence band, and would leave the gap if it moved with that edge to HSE06's. Only the nearest neighbours are listed, so longer bonds may be left out. HSE06 often makes so wide a gap too narrow, by a few tenths of an eV or, in the widest, by over 2 eV, so levels may lie further from one edge or both than is given, and one just inside the true gap may be missed. The edges' error also passes into the formation energies of charged states, and of those with a shallow or localised carrier."]}, "run_times": {"this_property": ["Our DFT code, r²SCAN single point, 2 runs (8 atoms): 6 s (54 k-points) and 8 s (256 k-points) on 4 vCPUs (AMD EPYC).", "Our DFT code, r²SCAN single point with band energies, 3 runs (8 atoms): from 7 s (54 k-points, bands at 2 k-points) to 9 s (54 k-points, bands at 19 k-points) on 4 vCPUs (AMD EPYC), summing to 24 s.", "Our DFT code, HSE06 single point (8 atoms, 54 k-points): 14 s on 16 vCPUs (AMD EPYC).", "Our DFT code, r²SCAN DFPT Γ-point phonons, permittivity and Born charges with their ground state (8 atoms, 5×5×5 k-mesh, further k-points of its own for the field's response): 25 s on 16 vCPUs (AMD EPYC).", "pydefect, finite-size charge corrections, 49 runs: 2 to 4 s each on 4 vCPUs, summing to 1.9 min.", "Its runs, timed or not, include those on the perfect crystal, and any on an element, but not those behind its hull of competing phases."]}}